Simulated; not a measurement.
{"formula": "V3Te2", "space_group": "I4/mmm", "property": "relaxed structure and formation energy", "method": {"name": "r²SCAN+rVV10", "program": "dft", "known_error": "On layered crystals in our tests, it missed measured formation enthalpies by 0.08 eV per atom and volumes by 1.9% on average. Its competing phases and elements may have used any of our builds. Put on one zero, their energies agreed within 0.13 meV per atom in nine of ten, but about one magnetic run in fifty ended in another state."}, "notes": ["A learned potential took the relaxation's first steps, and DFT finished it. No distortion of lower symmetry was looked for, except any that an order of spins or orbitals brings, so the crystal may be unstable against one.", "The values with spin–orbit coupling rest on a further run, with no atom moved and the spins started along c. All the others leave it out.", "The hull is built from a list of measured and predicted phases of these elements, in the same method. Most of those were relaxed by a learned potential and then loosely by DFT, which in a few left the potential's cell as it was.", "In our tests the cohesive energies of 22 transition metals missed by 0.4 eV per atom on average, and a compound carries its elements' errors in proportion.", "The states at the Fermi level are averaged over about 0.1 eV.", "A label such as V1 counts that element's sites, in the structure's order.", "The formation energy is relative to bcc V and trigonal Te.", "Our list of phases has no other structure of this formula, so none was compared.", "r²SCAN+rVV10 can give a metal moments that are too large, or that the real one lacks, and can choose the wrong order."], "structure": {"cell": {"a": 3.329, "c": 17.889}, "sites": [["V", "2a", 0, 0, 0], ["V", "4e", 0, 0, 0.4266], ["Te", "4e", 0, 0, 0.1562]], "relaxed_in": "r²SCAN+rVV10", "before_relaxation": {"source": "a calculated one from the Open Quantum Materials Database", "space_group": "I4/mmm", "cell": {"a": 3.292, "c": 18.311}, "sites": [["V", "2a", 0, 0, 0], ["V", "4e", 0, 0, 0.4309], ["Te", "4e", 0, 0, 0.1528]]}}, "values": {"formation_energy_eV_per_atom": -0.26, "energy_above_hull_meV_per_atom": 247, "cohesive_energy_eV_per_atom": 4.22, "band_gap_eV": 0.0, "states_at_fermi_level_per_eV_per_atom": 0.42, "unenhanced_sommerfeld_coefficient_mJ_per_K2_per_mol_of_atoms": 0.99, "density_g_per_cm3": 6.83, "volume_Å3_per_atom": 19.83, "magnetic_order": "ferrimagnetic", "kind_of_order_is_decided_in_this_method": true, "net_moment_μB_per_formula_unit": 0.87, "formation_energy_with_spin_orbit_eV_per_atom": -0.254, "band_gap_with_spin_orbit_eV": 0.0, "states_at_fermi_level_with_spin_orbit_per_eV_per_atom": 0.45, "dimensions_of_bonding": 2, "is_polar": false, "nearest_neighbours_Å": {"V–V": 2.63, "V–Te": 2.78}, "neighbours": {"V1": "12 V (8 at 2.70 and 4 at 3.33 Å) and 2 Te at 2.79 Å", "V2": "9 V (1 at 2.63, 4 at 2.70 and 4 at 3.33 Å) and 4 Te at 2.78 Å", "Te": "5 V (4 at 2.78 and 1 at 2.79 Å) and 4 Te at 3.33 Å"}, "lowest_mixture_of_other_formulas": [{"formula": "VTe", "space_group": "P6_3/mmc", "share_of_atoms": 0.8, "formation_energy_eV_per_atom": -0.633, "structure_is_from": "the Materials Project"}, {"formula": "V", "share_of_atoms": 0.2}], "energy_above_that_mixture_meV_per_atom": 247}, "notes_on_the_results": {"notes": ["Through its 2 Te, V1 shares corners with 8 V (V–Te–V 58°). Through its 4 Te, V2 shares edges with 4 V, and corners with 8 V (V–Te–V 58 to 116°).", "The strongest bonds, judged by their lengths, form layers, and the shortest contact between those is Te–Te at 4.10 Å."]}, "run_times": {"relaxation_and_ground_state": ["The learned potential PET-OMat, first guess at the structure, which DFT may not use (5 atoms): 8 s on 4 vCPUs (Intel Xeon).", "r²SCAN+rVV10 single point, 10 runs: from 5 s (5 atoms, 100 k-points, spin-polarised) to 21 s (5 atoms, 324 k-points, spin-polarised, light settings) on 4 vCPUs, summing to 1.7 min.", "r²SCAN+rVV10 single point, 3 runs (10 atoms, spin-polarised, light settings): from 10 s to 16 s (both of those: 200 k-points) on 16 vCPUs (AMD EPYC), summing to 41 s.", "r²SCAN+rVV10 relaxation, 6 runs (5 atoms, spin-polarised): from 39 s (512 k-points, 9 steps) to 89 s (1,024 k-points, 5 steps) on 4 vCPUs (Intel Xeon), summing to 6.0 min.", "r²SCAN+rVV10 relaxation, 2 runs (5 atoms, 1,125 k-points, spin-polarised, 6 steps): 5 s each on one H100 GPU.", "r²SCAN+rVV10 relaxation, 3 runs (spin-polarised): from 16 s (5 atoms, 1,125 k-points, 6 steps) to 39 s (10 atoms, 512 k-points, 4 steps) on 16 vCPUs (AMD EPYC), summing to 87 s.", "r²SCAN+rVV10 single point (10 atoms, 200 k-points, spin-polarised, light settings): 70 s on 4 vCPUs (Intel Xeon 6975P-C).", "r²SCAN+rVV10 single point with band energies (10 atoms, 512 k-points, bands at 214 k-points, spin-polarised): 4 s on one H100 GPU.", "r²SCAN+rVV10 single point with density of states (10 atoms, 100 k-points, 800-point k-mesh for the density of states, spin-polarised): 10 s on 16 vCPUs (AMD EPYC).", "r²SCAN+rVV10+SOC single point with density of states (10 atoms, 100 k-points, 800-point k-mesh for the density of states): 18 s on one H100 GPU.", "Together these used 73 vCPU-minutes and 31 s of an H100."]}}